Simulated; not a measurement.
{"formula": "C4H4CdCl2N6", "space_group": "C2/c", "property": "relaxed structure and formation energy", "method": {"name": "r²SCAN+rVV10", "program": "dft", "known_error": "On molecular and organic crystals with hydrogen in our tests, none with a Hubbard U, it put 14 formation energies 0.1 eV per atom below their measured enthalpies, and made volumes 5% too small, on average. Its competing phases and elements may have used any of our builds. Put on one zero, their energies agreed within 0.13 meV per atom in nine of ten, but about one magnetic run in fifty ended in another state."}, "notes": ["The hull is built from a list of measured and predicted phases of these elements, in the same method. Most of those were relaxed by a learned potential and then loosely by DFT, which in a few left the potential's cell as it was.", "The formation energy leaves out zero-point energy, which matters with so much hydrogen.", "An organic compound can lie far above the hull and still keep, since its bonds change only over high barriers.", "The groups are judged by their atoms' distances, and leave out bonds to metals.", "A label such as C1 counts that element's sites, in the structure's order.", "The formation energy is relative to hcp Cd, graphite, N₂ molecules, H₂ molecules and Cl₂ molecules.", "Our list of phases has no other structure of this formula, so none was compared.", "The gap in r²SCAN+rVV10 is typically 20 to 30% too narrow, by our tests."], "structure": {"cell": {"a": 21.226, "b": 6.269, "c": 13.73, "beta": 105.35}, "sites": [["Cd", "8f", 0.0007, 0.3386, 0.3932], ["C", "8f", 0.1141, 0.0198, 0.7204], ["C", "8f", 0.1216, 0.0088, 0.3825], ["C", "8f", 0.1797, 0.4693, 0.8125], ["C", "8f", 0.2447, 0.2619, 0.1172], ["N", "8f", 0.0744, 0.1303, 0.2328], ["N", "8f", 0.0794, 0.1485, 0.3343], ["N", "8f", 0.1452, 0.0977, 0.8132], ["N", "8f", 0.1906, 0.2576, 0.8337], ["N", "8f", 0.2181, 0.073, 0.1081], ["N", "8f", 0.2341, 0.4261, 0.3466], ["H", "8f", 0.1214, 0.0769, 0.6502], ["H", "8f", 0.1372, 0.0207, 0.963], ["H", "8f", 0.1323, 0.47, 0.2728], ["H", "8f", 0.221, 0.4122, 0.092], ["Cl", "4a", 0, 0, 0], ["Cl", "4e", 0, 0.6125, 0.25], ["Cl", "8f", 0.0932, 0.4967, 0.5409]], "relaxed_in": "r²SCAN+rVV10", "before_relaxation": {"source": "a measured one from the Crystallography Open Database", "space_group": "C2/c", "cell": {"a": 21.789, "b": 6.383, "c": 13.807, "beta": 107.47}, "sites": [["Cd", "8f", 0, 0.3338, 0.3938], ["C", "8f", 0.1158, 0.0062, 0.7263], ["C", "8f", 0.1189, 0.0063, 0.3863], ["C", "8f", 0.1775, 0.4566, 0.8332], ["C", "8f", 0.2449, 0.2717, 0.1235], ["N", "8f", 0.0751, 0.1378, 0.2359], ["N", "8f", 0.0772, 0.1453, 0.3372], ["N", "8f", 0.1447, 0.0896, 0.8194], ["N", "8f", 0.1896, 0.2476, 0.8409], ["N", "8f", 0.2199, 0.0862, 0.111], ["N", "8f", 0.2306, 0.4386, 0.3613], ["H", "8f", 0.1237, 0.0451, 0.6655], ["H", "8f", 0.1293, 0.0229, 0.9561], ["H", "8f", 0.1363, 0.4834, 0.3106], ["H", "8f", 0.2219, 0.3985, 0.1104], ["Cl", "4a", 0, 0, 0], ["Cl", "4e", 0, 0.6029, 0.25], ["Cl", "8f", 0.0908, 0.4953, 0.5447]]}}, "values": {"formation_energy_eV_per_atom": -0.093, "energy_above_hull_meV_per_atom": 323, "cohesive_energy_eV_per_atom": 4.38, "band_gap_eV": 4.44, "gap_is_direct": true, "least_direct_gap_eV": 4.44, "density_g_per_cm3": 2.41, "volume_Å3_per_atom": 12.96, "magnetic_order": "none", "covalent_groups_of_non_metals_per_formula_unit": {"C4H4N6": 1}, "dimensions_of_bonding": 2, "is_polar": false, "nearest_neighbours_Å": {"C–H": 1.08, "C–N": 1.3, "Cd–N": 2.36, "Cd–Cl": 2.58}, "neighbours": {"Cd": "2 N at 2.36 and 2.40 Å and 4 Cl (1 at 2.58, 2 at 2.61 and 1 at 2.62 Å) [CdN₂Cl₄ octahedron, angles 82 to 101°]", "C1, C2, C3 and C4": "1 H at 1.08 Å and 2 N at 1.30 to 1.37 Å (N–C–N 108 to 109°)", "N1 and N2": "1 C at 1.30 Å, 1 N at 1.37 Å (C–N–N 108 to 109°) and 1 Cd at 2.36 to 2.40 Å", "N3 and N4": "2 C at 1.36 to 1.37 Å and 1 N at 1.37 Å", "N5 and N6": "1 C at 1.30 Å and 1 N at 1.39 Å (C–N–N 107 to 108°)", "H1, H2, H3 and H4": "1 C at 1.08 Å", "Cl1": "2 Cd at 2.58 Å (180° apart)", "Cl2 and Cl3": "2 Cd at 2.61 to 2.62 Å (86 to 98° apart)"}, "shortest_distances_of_other_pairs_Å": {"Cd–Cd": 3.57}, "lowest_mixture_of_other_formulas": [{"formula": "Cd(NH3)2Cl2", "space_group": "C2/m", "share_of_atoms": 0.431, "formation_energy_eV_per_atom": -0.738, "structure_is_from": "the Materials Project"}, {"formula": "N2", "space_group": "P4_2/mnm", "share_of_atoms": 0.275, "formation_energy_eV_per_atom": -0.047, "structure_is_from": "the Materials Project"}, {"formula": "C", "share_of_atoms": 0.235}, {"formula": "CdCl2", "space_group": "R-3m", "share_of_atoms": 0.059, "formation_energy_eV_per_atom": -1.429, "structure_is_from": "the Materials Project"}], "energy_above_that_mixture_meV_per_atom": 323}, "measured": ["Measured at 213 K: a = 21.789 Å, b = 6.383 Å, c = 13.807 Å and β = 107.47° (Govor et al., Acta Crystallographica C, 2008; COD 2016601). The relaxed volume is 3.8% smaller. In the measured cell, the relaxed fractional coordinates put the farthest atom 0.51 Å from its measured place.", "Measured: volume 13.47 Å³/atom (213 K, diffraction)."], "notes_on_the_results": {"notes": ["DFT reaches this structure both by itself and after a learned potential has taken the relaxation's first steps. No distortion of lower symmetry was looked for, except any that an order of spins or orbitals brings, so the crystal may be unstable against one.", "Through its 2 N and 4 Cl, Cd shares an edge with 1 Cd, and corners with 2 Cd (Cd–Cl–Cd 98 to 180°). That count leaves out C.", "The strongest bonds, judged by their lengths, form layers, and the shortest contact between those is N–H at 2.28 Å. Between atoms other than H it is C–N at 3.06 Å.", "No moments survive from a start with parallel spins.", "The band gap is direct, at Γ."]}, "run_times": {"relaxation_and_ground_state": ["The learned potential PET-MAD, first guess at the structure, which DFT may not use (68 atoms): 27 s on 4 vCPUs (AMD EPYC).", "r²SCAN+rVV10 single point, 2 runs (68 atoms, spin-polarised): 17 s (12 k-points) and 28 s (16 k-points) on 16 vCPUs.", "r²SCAN+rVV10 relaxation (68 atoms, 16 k-points, 13 steps): 8 s on one H100 GPU.", "r²SCAN+rVV10 relaxation, 2 runs (68 atoms): 18 s (60 k-points, 2 steps) and 28 s (9 k-points, 11 steps) on 16 vCPUs (AMD EPYC).", "r²SCAN+rVV10 single point with band energies, 2 runs (68 atoms, 12 k-points): 12 s (bands at 10 k-points) and 25 s (bands at 36 k-points) on 16 vCPUs (AMD EPYC).", "Together these used 36 vCPU-minutes and 8 s of an H100."]}}